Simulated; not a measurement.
{"formula": "Ba6PdAg2Au", "space_group": "P2_1/c", "property": "relaxed structure and formation energy", "method": {"name": "r²SCAN", "program": "dft", "known_error": "On alloys and other crystals with few anions or none in our tests, it missed measured formation enthalpies by 0.05 eV per atom and volumes by 1.5% on average. Its competing phases and elements may have used any of our builds. Put on one zero, their energies agreed within 0.13 meV per atom in nine of ten, but about one magnetic run in fifty ended in another state."}, "notes": ["A learned potential took the relaxation's first steps, and DFT finished it. No distortion of lower symmetry was looked for, except any that an order of spins or orbitals brings, so the crystal may be unstable against one.", "The values with spin–orbit coupling rest on a further run, with no atom moved. All the others leave it out.", "The hull is built from a list of measured and predicted phases of these elements, in the same method. Most of those were relaxed by a learned potential and then loosely by DFT, which in a few left the potential's cell as it was.", "In our tests the cohesive energies of 22 transition metals missed by 0.4 eV per atom on average, and a compound carries its elements' errors in proportion.", "The states at the Fermi level are averaged over about 0.1 eV.", "A label such as Ba1 counts that element's sites, in the structure's order.", "The formation energy is relative to bcc Ba, fcc Pd (ferromagnetic in r²SCAN, unlike the real metal; the moments lower that metal by about 10 meV per Pd atom), fcc Ag and fcc Au.", "Our list of phases has no other structure of this formula, so none was compared."], "structure": {"cell": {"a": 8.035, "b": 8.835, "c": 14.289, "beta": 123.45}, "sites": [["Ba", "4e", 0.1007, 0.0424, 0.2456], ["Ba", "4e", 0.2393, 0.6861, 0.0694], ["Ba", "4e", 0.387, 0.1764, 0.0678], ["Pd", "2a", 0, 0, 0], ["Ag", "4e", 0.3035, 0.1095, 0.7538], ["Au", "2d", 0.5, 0, 0.5]], "relaxed_in": "r²SCAN", "before_relaxation": {"source": "a calculated one from the Alexandria database", "space_group": "P2_1/c", "cell": {"a": 8.056, "b": 8.93, "c": 14.357, "beta": 123.27}, "sites": [["Ba", "4e", 0.098, 0.0423, 0.2458], ["Ba", "4e", 0.2358, 0.6858, 0.0692], ["Ba", "4e", 0.3898, 0.176, 0.0671], ["Pd", "2a", 0, 0, 0], ["Ag", "4e", 0.306, 0.1114, 0.7538], ["Au", "2d", 0.5, 0, 0.5]]}}, "values": {"formation_energy_eV_per_atom": -0.383, "energy_above_hull_meV_per_atom": 28, "cohesive_energy_eV_per_atom": 2.93, "band_gap_eV": 0.0, "states_at_fermi_level_per_eV_per_atom": 0.66, "unenhanced_sommerfeld_coefficient_mJ_per_K2_per_mol_of_atoms": 1.55, "density_g_per_cm3": 5.27, "volume_Å3_per_atom": 42.32, "magnetic_order": "none", "formation_energy_with_spin_orbit_eV_per_atom": -0.379, "band_gap_with_spin_orbit_eV": 0.0, "states_at_fermi_level_with_spin_orbit_per_eV_per_atom": 0.66, "dimensions_of_bonding": 3, "is_polar": false, "nearest_neighbours_Å": {"Ba–Pd": 3.12, "Ba–Au": 3.22, "Ba–Ag": 3.45}, "neighbours": {"Ba1": "1 Pd at 3.16 Å, 1 Au at 3.29 Å and 2 Ag at 3.45 and 3.52 Å", "Ba2": "1 Pd at 3.20 Å, 1 Au at 3.22 Å, 3 Ag (1 at 3.54, 1 at 3.59 and 1 at 4.31 Å) and 8 Ba at 4.33 to 4.60 Å", "Ba3": "1 Pd at 3.12 Å, 1 Au at 3.30 Å and 3 Ag (1 at 3.48, 1 at 3.61 and 1 at 4.20 Å)", "Pd": "6 Ba (2 at 3.12, 2 at 3.16 and 2 at 3.20 Å) [octahedron]", "Ag": "8 Ba (6 at 3.45 to 3.61 and 2 at 4.20 to 4.31 Å)", "Au": "6 Ba (2 at 3.22, 2 at 3.29 and 2 at 3.30 Å) [octahedron]"}, "lowest_mixture_of_other_formulas": [{"formula": "BaAg", "space_group": "Pnma", "share_of_atoms": 0.4, "formation_energy_eV_per_atom": -0.267, "structure_is_from": "the Materials Project"}, {"formula": "Ba2Au", "space_group": "Fd-3m", "share_of_atoms": 0.3, "formation_energy_eV_per_atom": -0.562, "structure_is_from": "Alexandria"}, {"formula": "Ba2Pd", "space_group": "R3m", "share_of_atoms": 0.3, "formation_energy_eV_per_atom": -0.452, "structure_is_from": "OQMD"}], "energy_above_that_mixture_meV_per_atom": 28}, "notes_on_the_results": {"notes": ["No lower state came from starting with parallel or opposed spins. The relaxation ended with a net 0.48 μB in its cell of 20 atoms, which counts as only a trace, so the final run had no spin."]}, "run_times": {"relaxation_and_ground_state": ["The learned potential PET-MAD, first guess at the structure, which DFT may not use (20 atoms): 26 s on 4 vCPUs (Intel Xeon).", "r²SCAN single point (20 atoms, 12 k-points, spin-polarised): 1.8 min on 4 vCPUs (Intel Xeon).", "r²SCAN single point, 9 runs (20 atoms, 48 k-points, light settings): from 10 s to 1.8 min (spin-polarised) on 16 vCPUs (Intel Xeon), summing to 8.9 min.", "r²SCAN relaxation, 2 runs (20 atoms): 49 s (120 k-points, 2 steps) and 1.7 min (60 k-points, spin-polarised, 5 steps) on 16 vCPUs (Intel Xeon).", "r²SCAN single point with band energies (20 atoms, 60 k-points, bands at 102 k-points): 69 s on 16 vCPUs (Intel Xeon).", "r²SCAN single point with density of states (20 atoms, 24 k-points, 192-point k-mesh for the density of states): 40 s on 16 vCPUs (Intel Xeon).", "r²SCAN+SOC single point with density of states (20 atoms, 24 k-points, 192-point k-mesh for the density of states): 2.8 min on 16 vCPUs (Intel Xeon).", "Together these used 4.4 vCPU-hours."]}}